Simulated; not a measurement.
{"formula": "ZnCr2O4", "space_group": "Fd-3m", "property": "an insulator's onset of absorption, refractive index and limiting solar efficiency", "method": {"name": "an absorption spectrum, starting from the crystal as relaxed in r²SCAN+U (U = 1 eV on Cr)", "program": "dft", "settings": {"gap": "own", "wavelength": 589, "thickness": 500}, "run_in": "r²SCAN+U", "by_quantity": ["optical gap: r²SCAN+U with independent particles and r²SCAN+U's gap, where absorption reaches 1 per μm", "birefringence: r²SCAN+U with independent particles and r²SCAN+U's gap, at 589 nm; in size", "birefringence: r²SCAN+U with independent particles and r²SCAN+U's gap, at long wavelengths; in size", "electronic permittivity: r²SCAN+U with independent particles and r²SCAN+U's gap", "refractive index: r²SCAN+U with independent particles and r²SCAN+U's gap, at 589 nm", "refractive index: r²SCAN+U with independent particles and r²SCAN+U's gap, at long wavelengths"], "in_general": "Direct transitions are summed as independent particles, usually on r²SCAN's bands, and all are moved by one shift, to the chosen method's least direct gap. Excitons, local fields, phonons and spin–orbit coupling are left out. Abbe numbers are typically a quarter too high, and absorption near the edge is often only half the measured. The DFT code gives the shifted dielectric function and the gap's transitions, from few k-points, since it interpolates by k·p theory. Our own scripts work out the absorption, indices, Kane energy and a film's limiting efficiency under NREL's ASTM G173 spectrum."}, "caution": "Some of these results are doubtful; see the notes after them.", "values": {"photon_energy_at_which_absorption_reaches_1_per_μm_in_eV": "3.51 (0.42 eV above the gap)", "height_of_the_onset_of_absorption_above_the_band_gap_in_eV": 0.42, "Kane_energy_of_the_transition_across_the_least_direct_gap_in_eV": 0.0, "spread_of_the_onset_of_absorption_between_polarisations_in_eV": null, "absorption_coefficient_at_589_nm_in_per_μm": 0, "limiting_solar_efficiency_of_a_film_500_nm_thick_in_%": 1.3, "refractive_index_at_589_nm": 2.3, "refractive_index_at_589_nm_if_that_lies_below_the_direct_gap": 2.3, "long-wave_refractive_index_by_independent_particles": 2.21, "electronic_permittivity_by_independent_particles": 4.86, "birefringence_at_589_nm": 0.012, "birefringence_at_589_nm_if_that_lies_below_the_direct_gap": 0.012, "long-wave_birefringence_by_independent_particles": 0.007, "Abbe_number": 17.3}, "structure": {"origin_choice": 2, "cell": {"a": 8.33}, "sites": [["Zn", "8a", 0.125, 0.125, 0.125], ["Cr", "16d", 0.5, 0.5, 0.5], ["O", "32e", 0.2611, 0.2611, 0.2611]], "relaxed_in": "r²SCAN+U (U = 1 eV on Cr)", "starting_structure": "a measured one from the Crystallography Open Database"}, "notes_on_the_results": {"notes": ["Optical spectrum by independent particles, in the DFT code with r²SCAN+U, without excitons, local fields, phonons or spin–orbit coupling. The least direct gap is the same as in r²SCAN+U, 3.09 eV. That is also its band gap.", "The transition across r²SCAN+U's least direct gap is forbidden or nearly so: its Kane energy 2|p|²/m is under 0.01 eV. The first one at that point whose mean Kane energy is 1 eV or more lies 2.23 eV higher.", "Averaged over polarisations, absorption reaches 1 per μm (10⁴ cm⁻¹) at 3.51 eV, which is 0.42 eV above the band gap of 3.09 eV, and 10 per μm at 3.75 eV. At 589 nm (2.10 eV) there is none. Direct absorption that is under 1 per μm, but can still matter in a thick piece, begins at the least direct gap of 3.09 eV.", "Some polarisation reaches 1 per μm at 3.48 eV, and at 3.59 eV all of them do, a spread of 0.11 eV.", "Up to 10 eV, the mean ε₂ has peaks of 2.4 at 4.4 eV, 7.9 at 6.1 eV and 6.7 at 7.7 eV.", "With the ions held, the mean permittivity is 4.86 in the static limit, for a long-wave index of 2.21 and a birefringence of 0.007. At 589 nm the mean refractive index is 2.30, with a birefringence of 0.012. The mean index rises by 0.0750 from 656 to 486 nm, for an Abbe number of 17.3.", "Sunlight (AM1.5G) offers 1.4 mA/cm² above the band gap of 3.09 eV, of which a film 500 nm thick on a mirror, with no reflection at its front, absorbs 0.5. With only the radiative loss of a perfect absorber with that gap, the film's efficiency would be 1.3%.", "In a magnet one shift for all transitions is crude, and those within an ion's own shell, which colour many such crystals, are missing. Its magnetic order, with its orbitals, has less symmetry than the printed crystal, and so adds to any difference between polarisations. Domains, or warmth, would average that part out.", "The order of its spins splits polarisations that the printed crystal makes alike, so its spread of the onsets doesn't count as a result."]}, "run_times": {"this_calculation": ["r²SCAN+U single point with independent-particle optics, 2 runs (28 atoms, 150 k-points, spin-polarised): 56 s (1 k-point for the optics, 80 empty bands) and 13 min (110 empty bands) on 16 vCPUs (AMD EPYC)."]}}